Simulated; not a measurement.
{"formula": "Cu2CdSnSe2S2", "space_group": "Fmm2", "property": "point defect", "of": {"defect": "In on Cd's site"}, "method": {"name": "HSE06 supercell at one k-point, with the atoms held where r²SCAN left them after a search in PBEsol, and corrected for its size", "program": "VASP 6.6.1, with our DFT code for the band gap and the permittivities, and pydefect 0.10.1 for the correction"}, "notes": ["Charges from +1 to −1 were calculated, in a supercell of 48 atoms whose images lie 10.6 Å apart. There, at one mean-value k-point, away from Γ, VASP relaxed nine defect structures with PBEsol, and then, with r²SCAN, the best at each charge that the defect held. A relaxation stops, often at its first step in the second functional, once it is predicted to gain under 4 meV more in the first or 8 meV in the second, and that gain is counted. One that runs out of steps may have up to 50 meV left. The size correction (after Kumagai and Oba) uses a static permittivity of 12.5 to 12.8 by axis, from our DFT code's perturbation theory with r²SCAN. That functional gives this crystal a direct gap of only 0.19 eV, so the permittivity is a rough one, from a coarse k-mesh that avoids the points of high symmetry.", "A shallow level's depth isn't the hybrid's own, since the model takes its mass and permittivity from the study in r²SCAN.", "The remaining notes are on the crystal's structure and ground state.", "r²SCAN puts Cu's and Ag's filled d levels too high, so such a compound's gap is typically 0.6 to 1.1 eV too narrow, and can close."], "caution": "Some of these results are doubtful; see the notes after them.", "values": {"host_band_gap_eV": 0.86, "stable_charges": [1, 0], "transition_levels": [{"charges": "+1/0", "above_valence_band_eV": 0.86, "below_conduction_band_eV": 0.0, "kind": "shallow donor"}]}, "structure": {"cell": {"a": 8.08, "b": 8.071, "c": 11.194}, "sites": [["Cu", "8b", 0.25, 0.25, 0], ["Cd", "4a", 0, 0, 0.2282], ["Sn", "4a", 0, 0, 0.7345], ["Se", "8d", 0.2464, 0, 0.8776], ["S", "8c", 0, 0.2393, 0.5976]], "relaxed_in": "r²SCAN", "starting_structure": "a calculated one from the Open Quantum Materials Database"}, "ground_state": {"method": "r²SCAN", "program": "our DFT code", "energy_above_hull_meV_per_atom": 20, "magnetic_order": "none"}, "notes_on_the_results": {"notes": ["VASP then ran HSE06 on two of the defect's structures and on the perfect cell, with the atoms held. Those are the states that were stable in r²SCAN or might become so, and the hybrid hasn't tested any other charge. The valence-band top is the perfect cell's highest level, moved by r²SCAN's step from its k-point to the true top, and the gap of 0.9 eV is HSE06's by our DFT code. These values leave out spin–orbit coupling, which narrows the ground state's gap by 0.02 eV.", "As the Fermi level rises through the gap, the defect's charge goes from +1 to 0. (+1/0) is shallow: no deeper state of its electron was found, and a hydrogen-like model with a calculated band mass of 0.11 free-electron masses binds it by under 0.01 eV. No negative state was found to be stable in the gap.", "Counting from the valence-band top, the study from r²SCAN's energies, in the same gap, has (+1/0) shallow, under 0.01 eV from the conduction-band bottom by a hydrogen-like model.", "At a charge of +1, it has 2 S at 2.52 Å and 2 Se at 2.60 Å, where Cd had 2 S at 2.56 Å and 2 Se at 2.64 Å.", "At a charge of −1 the extra electrons spread widely from each of the search's usual starting structures that settled in PBEsol, whose conduction band lies too low. So three distorted starting structures were relaxed again at a k-point where that band lies 0.20 eV higher. The lowest structure that kept those electrons localised was relaxed in r²SCAN at the usual k-point, and kept them there too.", "With so narrow a gap in r²SCAN the bands are far from parabolic, so the band mass is rough, and so is a shallow level's depth. Only the nearest neighbours are listed, so longer bonds may be left out."], "on_the_method": {"known_error": "Twenty donors' levels were 0.13 eV from measured ones on average, but the eight deeper than 0.1 eV were 0.3 off and the worst 1.2."}}, "run_times": {"this_property": ["Our DFT code, r²SCAN single point (8 atoms, 4×4×4 k-mesh): 8 s on 4 vCPUs (AMD EPYC).", "Our DFT code, HSE06 single point with band energies, 2 runs (8 atoms, 75 k-points): 71 s (bands at 2 k-points) and 96 s (bands at 4 k-points) on 16 vCPUs (AMD EPYC).", "Our DFT code, HSE06 single point (8 atoms, 75 k-points): 55 s on 16 vCPUs (AMD EPYC).", "Our DFT code, r²SCAN single point with band energies (8 atoms, 5×5×5 k-mesh, bands at 4 k-points): 13 s on 4 vCPUs (AMD EPYC).", "Our DFT code, r²SCAN DFPT permittivity and Born charges with their ground state (8 atoms, 4×4×4 k-mesh): 3.3 min on 16 vCPUs (AMD EPYC).", "Our DFT code, r²SCAN DFPT Γ-point phonons with their ground state (8 atoms, 4×4×4 k-mesh): 11 min on 16 vCPUs (AMD EPYC).", "pydefect, finite-size charge corrections, 10 runs: 2 to 3 s each on 4 vCPUs, summing to 24 s.", "Its runs, timed or not, include those on the perfect crystal, and the semilocal search for the defect's structures."]}}